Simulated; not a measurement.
{"material": "amorphous Ge₁₁Si₅Te₆₈Se₁₆", "family": "infrared chalcogenide glasses", "design": {"base": "Te", "second": "Ge", "second_percent": 11, "third": "Se", "third_percent": 16, "fourth": "Si", "fourth_percent": 5}, "nominal_atomic_percent": {"Ge": 11.0, "Se": 16.0, "Si": 5.0, "Te": 68.0}, "method": "One cell of this glass, which learned potentials quenched from the melt and DFT then relaxed. One cell's values scatter about the glass's. The melts were cooled under a load, which was chosen to bring six trial glasses near their measured densities. So fast a quench leaves more disorder than a real glass has, and the composition may really crystallise or unmix. VASP then calculated the cells in r²SCAN+rVV10 at one k-point, without spin. A cell counts as relaxed if no force is over 0.15 eV/Å. A learned potential proposes how the ions follow a strain or a field, and directions in which it slides are pinned. That can leave one cell's modulus a fifth too high. The moduli are Voigt's averages, an upper bound. Neighbours are counted within 0.4 Å of the sum of their covalent radii but not across four-membered rings, and their means are over the atoms. The mean bond length averages each kind of bond's median. The formation energy is from the elements' crystals and molecules, whose runs had their own cutoff and k-meshes, with no correction. The electrons' responses are plain r²SCAN's. The spectrum is of independent electrons on a finer mesh, with the empty bands raised by HSE06's shift. Tauc's line is fitted where α is 100,000 to 400,000 per cm. The index is at 1550 nm, from that spectrum alone. The index leaves out the defects' absorption, below the Tauc gap or under 0.25 eV in r²SCAN. A nearly gapless cell's index can be a fifth from the others'.", "check_against_measurements": {"summary": "Against measurements on chalcogenide films and glasses, this method's mean error, and its root-mean-square error in a change, were: density 3% low and 4% (32 cases, and 1 with no value); Young's modulus 14% low and 20% (32 cases); index 7% high and 11% (18 cases); dielectric constant κ 4% high and 24% (8 cases, and 2 with no value); Tauc gap 22% low and 29% (27 cases). Over amorphous materials of all sorts, they were 1% high and 2% for 50 bond lengths, and 1% high and 13% for 53 coordination numbers. Between like materials the Tauc gap did no better than predicting no change. There were too few cases to judge dielectric constant κ. No formation energy or thermal conductivity was compared.", "properties": {"density": {"bar": "met", "least_change_taken_as_resolved": "10%"}, "Young's modulus": {"bar": "missed, with an error in a change of 20%, against a bar of 13% and 44% for predicting no change", "least_change_taken_as_resolved": "22%"}, "refractive index": {"bar": "missed, with an error in a change of 11%, against a bar of 3.5% and 22% for predicting no change", "least_change_taken_as_resolved": "13%"}, "mean bond length": {"bar": "missed, with an error in a change of 2.7% among films, against a bar of 2% and 22% for predicting no change", "least_change_taken_as_resolved": "4%"}, "mean coordination number": {"bar": "missed, with an error in a change of 13% (15% among films), against a bar of 10% and 69% for predicting no change", "least_change_taken_as_resolved": "17%"}}, "failed": {"Tauc gap, between like materials": "an error in a change of 29%, against a bar of 9% and 24% for predicting no change"}}, "atoms_in_the_cell": {"Ge": 11, "Se": 16, "Si": 5, "Te": 68}, "density_g_per_cm3": 5.293, "youngs_modulus_gpa": 20.484, "mean_coordination": 2.56, "mean_bond_length_angstrom": 2.672, "formation_energy_ev_per_atom": 0.007, "refractive_index": 4.362, "tauc_gap_ev": 0.638, "bulk_modulus_gpa": 17.513, "shear_modulus_gpa": 7.848, "hse06_gap_between_levels_at_gamma_ev": 0.282, "failures": ["It gave no response to a field. Its gap in r²SCAN is under 0.25 eV, which is too narrow for a finite field."], "structure_from_the_learned_potential": {"cubic_cell_side_angstrom": 15.023, "positions_angstrom": {"Ge": [[0.515, 1.192, 13.392], [0.321, 0.56, 0.778], [2.442, 2.671, 2.61], [0.189, 12.136, 14.601], [12.579, 11.707, 4.556], [8.329, 5.843, 3.807], [12.662, 9.615, 7.413], [3.445, 4.035, 5.307], [4.403, 10.392, 8.11], [3.412, 11.597, 6.149], [2.452, 7.795, 6.258]], "Se": [[4.635, 3.205, 3.293], [3.826, 8.077, 8.171], [1.374, 2.979, 4.725], [5.852, 9.263, 4.961], [12.749, 9.399, 5.047], [6.731, 5.567, 2.039], [6.742, 10.752, 8.357], [2.449, 0.43, 1.848], [13.99, 13.621, 0.969], [11.464, 9.59, 11.504], [12.275, 7.428, 8.278], [8.394, 11.669, 5.098], [0.345, 6.726, 6.782], [4.825, 12.869, 4.698], [3.519, 6.372, 4.646], [14.075, 11.537, 12.632]], "Si": [[7.59, 7.597, 1.361], [7.536, 9.955, 6.361], [12.109, 10.64, 13.38], [14.443, 7.093, 8.88], [6.391, 11.311, 4.065]], "Te": [[12.013, 6.945, 13.453], [2.656, 12.738, 14.216], [8.891, 13.924, 2.393], [5.937, 2.913, 14.804], [9.031, 13.661, 10.282], [10.813, 4.026, 11.067], [5.49, 3.17, 6.686], [6.772, 0.559, 3.06], [7.852, 1.059, 9.311], [8.961, 10.777, 11.911], [1.541, 7.747, 0.617], [9.837, 3.754, 3.313], [0.415, 10.193, 1.441], [5.2, 13.445, 10.444], [12.268, 9.138, 0.399], [4.283, 14.933, 8.038], [7.429, 6.008, 6.281], [12.347, 4.953, 0.375], [5.88, 7.386, 10.735], [11.788, 15.006, 12.878], [3.405, 11.369, 10.304], [14.336, 3.346, 7.621], [8.42, 1.595, 5.203], [4.951, 4.167, 9.183], [2.799, 6.314, 12.25], [1.423, 4.293, 0.739], [13.887, 2.316, 2.095], [13.271, 2.334, 12.838], [0.131, 8.962, 10.379], [5.403, 8.946, 1.445], [0.473, 6.424, 3.056], [2.116, 4.229, 8.253], [11.711, 14.079, 10.181], [12.745, 6.404, 2.679], [14.753, 1.118, 9.243], [8.575, 7.89, 14.123], [4.759, 0.965, 13.238], [2.818, 8.952, 13.084], [8.577, 7.333, 10.505], [14.797, 10.807, 8.3], [10.481, 10.887, 8.003], [7.127, 4.351, 12.825], [6.361, 12.025, 12.974], [2.017, 13.597, 7.152], [2.264, 3.104, 13.278], [1.963, 9.915, 4.777], [9.053, 2.358, 12.433], [11.4, 11.557, 2.229], [1.231, 14.39, 11.716], [6.783, 11.385, 1.575], [12.043, 0.545, 3.115], [14.928, 6.502, 12.659], [9.337, 8.135, 3.086], [11.587, 4.204, 5.391], [13.755, 0.136, 5.554], [14.949, 12.86, 4.624], [9.226, 4.822, 8.928], [11.564, 13.122, 6.603], [7.124, 14.532, 13.824], [5.806, 8.39, 13.448], [2.819, 11.605, 1.848], [14.243, 5.029, 10.331], [10.2, 0.697, 0.776], [10.222, 12.257, 13.953], [2.323, 1.928, 9.876], [9.212, 8.152, 6.762], [7.42, 14.638, 6.962], [10.442, 2.574, 7.336]]}}, "structure_relaxed_by_dft": {"cubic_cell_side_angstrom": 15.057, "positions_angstrom": {"Ge": [[0.486, 1.187, 13.533], [0.223, 0.511, 0.864], [2.489, 2.667, 2.767], [0.237, 12.126, 14.785], [12.621, 11.678, 4.656], [8.317, 5.703, 3.903], [12.623, 9.645, 7.589], [2.953, 4.342, 5.885], [4.261, 10.541, 8.138], [3.375, 11.77, 6.154], [2.321, 7.951, 6.338]], "Se": [[4.795, 2.942, 3.121], [3.726, 8.218, 8.236], [1.256, 3.065, 4.8], [5.743, 9.36, 4.947], [12.736, 9.384, 5.218], [6.816, 5.59, 2.016], [6.614, 10.836, 8.423], [2.284, 0.396, 2.072], [13.973, 13.572, 1.101], [11.543, 9.686, 11.552], [12.26, 7.455, 8.46], [8.396, 11.665, 5.206], [0.174, 6.976, 6.781], [4.844, 12.972, 4.699], [3.353, 6.458, 4.787], [14.198, 11.576, 12.766]], "Si": [[7.738, 7.614, 1.424], [7.367, 10.035, 6.432], [12.201, 10.686, 13.453], [14.478, 7.157, 8.957], [6.405, 11.397, 4.082]], "Te": [[12.335, 6.927, 13.399], [2.759, 12.596, 14.418], [9.064, 13.973, 2.078], [6.12, 2.967, 14.935], [9.213, 13.687, 10.197], [10.844, 4.269, 11.093], [5.28, 3.17, 5.852], [6.85, 0.318, 2.975], [7.923, 1.131, 9.628], [9.057, 10.801, 11.911], [1.693, 7.756, 0.508], [9.793, 3.586, 3.433], [0.437, 10.08, 1.492], [5.134, 13.626, 10.449], [12.442, 9.123, 0.437], [4.265, 0.308, 8.116], [7.097, 5.801, 6.247], [12.477, 4.786, 0.196], [5.967, 7.202, 10.742], [11.764, 0.084, 12.793], [3.251, 11.635, 10.278], [14.394, 3.63, 7.497], [8.214, 1.308, 5.275], [5.316, 4.003, 8.785], [3.141, 6.302, 12.302], [1.483, 4.254, 0.864], [13.835, 2.341, 2.047], [13.369, 2.379, 12.673], [0.156, 8.978, 10.502], [5.551, 8.972, 1.364], [0.407, 6.458, 2.911], [2.571, 4.43, 8.484], [11.93, 14.067, 10.106], [12.733, 6.172, 2.574], [14.594, 1.215, 8.718], [8.867, 7.928, 14.296], [4.91, 0.8, 13.742], [3.069, 8.942, 13.066], [8.582, 7.772, 9.878], [14.778, 10.843, 8.427], [10.416, 10.938, 8.055], [6.986, 4.284, 12.696], [6.418, 12.101, 12.864], [1.992, 13.862, 6.935], [2.464, 2.882, 13.561], [1.809, 10.1, 4.889], [9.066, 2.447, 12.246], [11.469, 11.412, 2.309], [1.04, 14.459, 11.685], [6.809, 11.443, 1.57], [11.911, 0.534, 2.931], [0.111, 6.425, 12.685], [9.363, 8.059, 3.341], [11.75, 3.821, 5.451], [13.523, 0.205, 5.376], [14.976, 12.984, 4.725], [9.427, 4.731, 8.77], [11.557, 13.155, 6.628], [7.456, 14.542, 13.648], [6.071, 8.463, 13.395], [2.859, 11.512, 1.993], [14.48, 5.015, 10.308], [10.174, 0.972, 0.54], [10.286, 12.289, 13.985], [1.992, 1.549, 10.079], [8.905, 8.037, 6.932], [7.041, 14.628, 7.27], [10.396, 2.414, 7.438]]}}, "run_times": ["melt and quench on a learned NEP in LAMMPS, and an anneal on PET-MAD-S 1.6, 6 runs (100 atoms): 645 to 1,289 s each on 4 vCPUs (AMD EPYC, Intel Xeon).", "r²SCAN+rVV10 relaxation in VASP, 6 runs (100 atoms): 1,452 to 3,169 s each on 16 vCPUs (AMD EPYC, Intel Xeon).", "r²SCAN response to a field in VASP, with no result, 2 runs: 108 to 248 s each on 16 vCPUs (AMD EPYC).", "r²SCAN+rVV10 elastic constants in VASP, 6 runs (100 atoms): 1,220 to 1,655 s each on 16 vCPUs (AMD EPYC, Intel Xeon).", "HSE06 levels in VASP, 4 runs (100 atoms): 247 to 334 s each on 16 vCPUs (AMD EPYC).", "r²SCAN optical spectrum in VASP, 4 runs (100 atoms): 827 to 1,310 s each on 16 vCPUs (AMD EPYC).", "r²SCAN response to a field in VASP, 2 runs (100 atoms): 1,619 to 3,864 s each on 16 vCPUs (Intel Xeon).", "r²SCAN+rVV10 force constants in VASP, 2 runs (100 atoms): 648 to 854 s each on 16 vCPUs (AMD EPYC, Intel Xeon)."]}